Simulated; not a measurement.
{"material": "amorphous Si₀.₉P₀.₁O₂.₀₅ on SiGe", "family": "amorphous insulators on silicon, germanium and other cubic channels", "design": {"channel": "SiGe", "host": "Si", "guest": "P", "share": 0.1, "nitrogen": 0}, "what": "one periodic stack of amorphous Si₀.₉P₀.₁O₂.₀₅ and SiGe(001), with two interfaces", "formula": "Ge44O104P4Si83", "method": "A stack is periodic, with two abrupt interfaces on SiGe(001), and has no native oxide, interlayer, hydrogen or fixed charge. The insulator has just enough extra anions to take the electrons of the faces' cut bonds. The channel is an unstrained, ordered cell of eight atoms, and not a random alloy. The insulator was melted and quenched between the faces by the learned potential PET-MAD, with every mass set to 25 u, under restraints that keep the channel whole, its back bonds free of anions, the anions apart and the film unpolarised. Then r²SCAN relaxed it for up to about eight steps at one k-point, with the channel's inner planes held, and lined up the two sides by the potentials at their atoms. The insulator's edges are medians over 6 cells of the glass alone, which PET-MAD quenched and r²SCAN relaxed. They are from PBE0 with 1/ε∞ of exact exchange, in one snapshot of PET-MAD's zero-point and 300 K vibrations. The channel's edges are HSE06's at r²SCAN's lattice, with the valence edge raised as spin–orbit coupling raises r²SCAN's. The code is our DFT code, but for the channel's lattice and spin–orbit shift and the glass's ε∞, which are VASP's.", "check_against_measurements": {"summary": "This method failed its check, against internal photoemission from one group on 12 channels and photoemission from seven groups on silicon. Between channels, a change in the insulator's conduction edge over the channel's valence edge was 0.68 eV off (root mean square), where 0.5 was allowed and predicting no change gives 0.70. A change of insulator was 0.69 eV off for electrons, against 0.64, and 0.87 for holes, against 0.92. Without silica, both were about twice as far off as predicting no change. Against internal photoemission, the conduction edges of insulators other than silica lay 0.5 eV too low on silicon, on average, and 0.5 eV too high on germanium. Barriers for holes were 0.7 eV too high on average, and Al₂O₃'s and HfO₂'s on silicon 0.9 to 2.3 eV too high. Nine of the alloy channels weren't compared, SiGe among them. The channel's gap, which the barrier for electrons subtracts, is unchecked, as are the density, the permittivity and the bonds.", "properties": {}}, "caveats": ["The potential feels no long-range field, and it sets where the ions near the interface end up, and so the interface's dipole. Melting eight pairs again in r²SCAN moved their mean barriers by up to 0.7 eV, and the standard errors leave that out.", "A stack has a gap if r²SCAN gives it over 0.3 eV at its one k-point. The others are averaged in, and the mean is unsound if they are the majority.", "By our own rule, a cell is partly crystallised if its cations' strongest Bragg peak is over half a perfect crystal's. Glassy ones have 0.15 to 0.4 of it, and some lie between.", "The hybrid's gaps of these glasses can miss those of real films by about 2 eV either way. Silica's is 9.9 eV against a measured 8.9 (Afanas'ev and Stesmans, 2000)."], "this_stack": {"electron_barrier_ev": 2.31, "hole_barrier_ev": 6.528, "r2scan_gap_at_one_k_point_ev": 0.637}, "mean_of_all_stacks": {"electron_barrier_ev": 3.314, "hole_barrier_ev": 5.525, "percent_with_a_gap": 70.0}, "partly_crystallised": false, "strongest_bragg_peak_of_the_cations": 0.193, "mean_atom_of_the_channel_faces": {"bonds_to_insulator_anions": 2.188, "bonds_to_insulator_cations": 0.0, "bonds_along_the_face": 0.0, "share_with_under_four_bonds": 0.062}, "largest_force_left_ev_angstrom": 0.177, "quench_ps": 13.8, "structure_from_learned_potential": {"lattice_angstrom": [[11.106, 0.0, 0.0], [0.0, 11.106, 0.0], [0.0, 0.0, 33.645]], "sites_fractional": [["Si", 0.9691, 0.9515, 0.449], ["Ge", 0.2697, 0.2855, 0.4107], ["Si", 0.0599, 0.5457, 0.4282], ["Ge", 0.2718, 0.7303, 0.3974], ["Si", 0.5283, 0.0276, 0.4219], ["Ge", 0.7525, 0.2205, 0.4107], ["Si", 0.4882, 0.4757, 0.404], ["Ge", 0.7693, 0.7743, 0.4055], ["Si", 0.1128, 0.3881, 0.3735], ["Ge", 0.3872, 0.1277, 0.3766], ["Si", 0.1319, 0.8831, 0.375], ["Ge", 0.393, 0.6058, 0.3578], ["Si", 0.6347, 0.366, 0.3716], ["Ge", 0.8974, 0.1059, 0.3721], ["Si", 0.6158, 0.8868, 0.3732], ["Ge", 0.8981, 0.6162, 0.3769], ["Si", 0.0022, 0.2508, 0.3315], ["Ge", 0.2523, 0.0087, 0.3328], ["Si", 0.0066, 0.7553, 0.3327], ["Ge", 0.2384, 0.492, 0.327], ["Si", 0.5061, 0.2486, 0.3309], ["Ge", 0.7499, 0.0056, 0.3306], ["Si", 0.5106, 0.7558, 0.3285], ["Ge", 0.7538, 0.5032, 0.3324], ["Si", 0.1223, 0.125, 0.2888], ["Ge", 0.3778, 0.375, 0.2888], ["Si", 0.1223, 0.625, 0.2888], ["Ge", 0.3778, 0.875, 0.2888], ["Si", 0.6223, 0.125, 0.2888], ["Ge", 0.8778, 0.375, 0.2888], ["Si", 0.6223, 0.625, 0.2888], ["Ge", 0.8778, 0.875, 0.2888], ["Si", 0.0027, 0.0, 0.2476], ["Ge", 0.2472, 0.25, 0.2476], ["Si", 0.0027, 0.5, 0.2476], ["Ge", 0.2472, 0.75, 0.2476], ["Si", 0.5027, 0.0, 0.2476], ["Ge", 0.7472, 0.25, 0.2476], ["Si", 0.5027, 0.5, 0.2476], ["Ge", 0.7472, 0.75, 0.2476], ["Si", 0.1223, 0.375, 0.2063], ["Ge", 0.3778, 0.125, 0.2063], ["Si", 0.1223, 0.875, 0.2063], ["Ge", 0.3778, 0.625, 0.2063], ["Si", 0.6223, 0.375, 0.2063], ["Ge", 0.8778, 0.125, 0.2063], ["Si", 0.6223, 0.875, 0.2063], ["Ge", 0.8778, 0.625, 0.2063], ["Si", 0.0027, 0.25, 0.165], ["Ge", 0.2472, 0.0, 0.165], ["Si", 0.0027, 0.75, 0.165], ["Ge", 0.2472, 0.5, 0.165], ["Si", 0.5027, 0.25, 0.165], ["Ge", 0.7472, 0.0, 0.165], ["Si", 0.5027, 0.75, 0.165], ["Ge", 0.7472, 0.5, 0.165], ["Si", 0.1223, 0.125, 0.1238], ["Ge", 0.3778, 0.375, 0.1238], ["Si", 0.1223, 0.625, 0.1238], ["Ge", 0.3778, 0.875, 0.1238], ["Si", 0.6223, 0.125, 0.1238], ["Ge", 0.8778, 0.375, 0.1238], ["Si", 0.6223, 0.625, 0.1238], ["Ge", 0.8778, 0.875, 0.1238], ["Si", 0.0059, 0.9991, 0.0831], ["Ge", 0.2485, 0.2495, 0.0801], ["Si", 0.0014, 0.5023, 0.0832], ["Ge", 0.2463, 0.7483, 0.083], ["Si", 0.4967, 0.0055, 0.0822], ["Ge", 0.7395, 0.2573, 0.0841], ["Si", 0.4983, 0.4984, 0.0802], ["Ge", 0.7521, 0.7474, 0.0832], ["Si", 0.1177, 0.3792, 0.042], ["Ge", 0.3771, 0.1251, 0.0358], ["Si", 0.1158, 0.8643, 0.0419], ["Ge", 0.3773, 0.6324, 0.0397], ["Si", 0.6103, 0.3646, 0.038], ["Ge", 0.8857, 0.1411, 0.0491], ["Si", 0.6226, 0.8768, 0.0462], ["Ge", 0.8782, 0.6223, 0.041], ["Si", 0.9716, 0.2791, 0.0032], ["Ge", 0.2575, 0.9709, 0.0003], ["Si", 0.0045, 0.734, 0.9974], ["Ge", 0.2172, 0.5317, 0.0027], ["Si", 0.5263, 0.2137, 0.9911], ["Ge", 0.7414, 0.0264, 0.0139], ["Si", 0.5452, 0.7243, 0.0058], ["Ge", 0.747, 0.4915, 0.0022], ["O", 0.3741, 0.7371, 0.9104], ["Si", 0.6604, 0.1053, 0.6904], ["O", 0.5784, 0.9932, 0.6774], ["Si", 0.7529, 0.1899, 0.57], ["O", 0.6117, 0.8549, 0.6002], ["O", 0.7653, 0.0902, 0.7249], ["O", 0.9373, 0.6401, 0.8305], ["O", 0.3435, 0.3023, 0.6969], ["O", 0.5593, 0.7628, 0.4831], ["O", 0.228, 0.3416, 0.8947], ["Si", 0.5586, 0.5684, 0.7296], ["O", 0.7739, 0.5218, 0.7927], ["Si", 0.4483, 0.836, 0.9353], ["O", 0.0823, 0.454, 0.4652], ["O", 0.1131, 0.6439, 0.9838], ["O", 0.2163, 0.5603, 0.8083], ["O", 0.4696, 0.9773, 0.464], ["O", 0.3475, 0.3601, 0.7967], ["Si", 0.1668, 0.2169, 0.8774], ["O", 0.7226, 0.5067, 0.9497], ["O", 0.7036, 0.5799, 0.7201], ["O", 0.113, 0.3469, 0.6994], ["Si", 0.5354, 0.7975, 0.7674], ["O", 0.9883, 0.655, 0.4599], ["O", 0.9427, 0.1769, 0.6796], ["P", 0.2551, 0.2325, 0.5999], ["Si", 0.3605, 0.2364, 0.8234], ["Si", 0.737, 0.8462, 0.8206], ["O", 0.2714, 0.759, 0.8405], ["O", 0.2314, 0.6959, 0.6848], ["O", 0.1921, 0.1486, 0.7183], ["O", 0.0368, 0.4421, 0.9227], ["O", 0.2143, 0.2519, 0.4597], ["O", 0.0038, 0.9178, 0.5661], ["O", 0.4487, 0.4156, 0.568], ["O", 0.8017, 0.2056, 0.5254], ["Si", 0.222, 0.8361, 0.671], ["O", 0.0764, 0.9479, 0.416], ["O", 0.8584, 0.9928, 0.9803], ["Si", 0.1234, 0.975, 0.9186], ["O", 0.8474, 0.8862, 0.4347], ["O", 0.7162, 0.7127, 0.84], ["O", 0.2235, 0.9955, 0.7757], ["O", 0.9122, 0.7721, 0.6075], ["O", 0.0304, 0.8652, 0.4848], ["O", 0.2336, 0.3932, 0.523], ["O", 0.569, 0.2119, 0.7022], ["Si", 0.7351, 0.4283, 0.91], ["O", 0.5323, 0.4235, 0.7265], ["O", 0.1365, 0.8512, 0.632], ["O", 0.3014, 0.7209, 0.7587], ["O", 0.4803, 0.239, 0.9456], ["Si", 0.0067, 0.8876, 0.6144], ["O", 0.6095, 0.3664, 0.8969], ["O", 0.934, 0.7865, 0.958], ["O", 0.3676, 0.9036, 0.9684], ["O", 0.8807, 0.8627, 0.8117], ["O", 0.6359, 0.1178, 0.9869], ["Si", 0.1406, 0.3413, 0.4888], ["O", 0.1557, 0.9132, 0.7052], ["O", 0.8882, 0.6969, 0.7559], ["O", 0.8297, 0.3184, 0.9148], ["O", 0.4413, 0.8865, 0.7914], ["Si", 0.4847, 0.8795, 0.4995], ["O", 0.6354, 0.1226, 0.4322], ["O", 0.3863, 0.3925, 0.425], ["O", 0.6805, 0.9514, 0.8472], ["O", 0.193, 0.0854, 0.8969], ["O", 0.4414, 0.2429, 0.8636], ["Si", 0.1405, 0.0184, 0.737], ["Si", 0.4616, 0.9301, 0.6957], ["P", 0.2144, 0.2553, 0.6906], ["O", 0.9284, 0.4813, 0.7307], ["O", 0.5155, 0.9268, 0.9052], ["P", 0.6586, 0.9226, 0.5667], ["O", 0.634, 0.6161, 0.0133], ["O", 0.4473, 0.6138, 0.7009], ["O", 0.0234, 0.2395, 0.8808], ["Si", 0.8761, 0.1266, 0.64], ["O", 0.4024, 0.0217, 0.7278], ["O", 0.4003, 0.2145, 0.6038], ["Si", 0.9, 0.8125, 0.5608], ["Si", 0.3716, 0.0056, 0.7748], ["O", 0.9465, 0.7087, 0.5296], ["O", 0.536, 0.6483, 0.7706], ["O", 0.0941, 0.7663, 0.7892], ["O", 0.1617, 0.7004, 0.5079], ["O", 0.567, 0.9486, 0.5323], ["O", 0.2039, 0.2111, 0.6471], ["O", 0.5176, 0.3701, 0.6459], ["O", 0.6366, 0.2736, 0.5827], ["O", 0.2436, 0.3796, 0.5992], ["O", 0.2217, 0.2043, 0.8334], ["Si", 0.4931, 0.3304, 0.6921], ["Si", 0.2224, 0.7038, 0.7995], ["O", 0.2945, 0.5977, 0.561], ["O", 0.3572, 0.8899, 0.6645], ["Si", 0.6454, 0.9814, 0.8928], ["Si", 0.8789, 0.9146, 0.941], ["Si", 0.7985, 0.5917, 0.8352], ["O", 0.9298, 0.2582, 0.7494], ["O", 0.7081, 0.0506, 0.5756], ["Si", 0.9721, 0.3099, 0.9197], ["O", 0.7343, 0.1313, 0.6505], ["O", 0.6674, 0.8459, 0.7785], ["Si", 0.5385, 0.2406, 0.9001], ["Si", 0.0175, 0.3695, 0.739], ["O", 0.5486, 0.7606, 0.9593], ["O", 0.7801, 0.5087, 0.8728], ["O", 0.9382, 0.995, 0.6368], ["O", 0.384, 0.764, 0.4348], ["Si", 0.5074, 0.3204, 0.5999], ["Si", 0.3034, 0.6856, 0.522], ["O", 0.182, 0.6214, 0.4225], ["O", 0.4144, 0.1261, 0.7973], ["O", 0.0229, 0.2708, 0.5064], ["O", 0.8727, 0.2031, 0.5988], ["O", 0.1126, 0.3792, 0.7749], ["Si", 0.2413, 0.4472, 0.7798], ["O", 0.364, 0.8208, 0.5219], ["O", 0.2602, 0.4693, 0.9566], ["O", 0.5465, 0.5709, 0.4366], ["O", 0.1428, 0.0005, 0.9654], ["O", 0.1676, 0.8423, 0.9042], ["O", 0.9405, 0.0747, 0.4724], ["O", 0.2711, 0.503, 0.7358], ["O", 0.8695, 0.3763, 0.9953], ["Si", 0.2474, 0.7307, 0.8874], ["Si", 0.1808, 0.4661, 0.9162], ["O", 0.6295, 0.1262, 0.896], ["Si", 0.3133, 0.634, 0.7193], ["Si", 0.9001, 0.2082, 0.4891], ["Si", 0.4691, 0.6713, 0.4595], ["O", 0.3808, 0.6047, 0.4914], ["O", 0.9782, 0.9744, 0.9117], ["Si", 0.9047, 0.1362, 0.7249], ["Si", 0.3061, 0.4503, 0.5605], ["P", 0.0337, 0.7304, 0.4941], ["O", 0.5148, 0.8194, 0.7206], ["O", 0.1945, 0.5952, 0.8933], ["O", 0.7497, 0.9142, 0.9186], ["O", 0.0133, 0.2324, 0.959], ["O", 0.7697, 0.8576, 0.545], ["O", 0.8327, 0.2798, 0.4534], ["Si", 0.9539, 0.7442, 0.7966], ["O", 0.9975, 0.0371, 0.7432], ["Si", 0.8217, 0.5681, 0.7491]]}, "structure_after_r2scan": {"lattice_angstrom": [[11.106, 0.0, 0.0], [0.0, 11.106, 0.0], [0.0, 0.0, 33.645]], "sites_fractional": [["Si", 0.9651, 0.9468, 0.4471], ["Ge", 0.2709, 0.2794, 0.4097], ["Si", 0.0587, 0.5317, 0.4237], ["Ge", 0.2688, 0.7233, 0.3975], ["Si", 0.5295, 0.0221, 0.4205], ["Ge", 0.7503, 0.216, 0.409], ["Si", 0.4864, 0.4698, 0.4031], ["Ge", 0.7766, 0.7762, 0.3997], ["Si", 0.1162, 0.3805, 0.3728], ["Ge", 0.3859, 0.1225, 0.3769], ["Si", 0.1331, 0.8757, 0.3751], ["Ge", 0.3917, 0.6026, 0.3577], ["Si", 0.6337, 0.362, 0.371], ["Ge", 0.8996, 0.1025, 0.3729], ["Si", 0.6119, 0.8809, 0.3726], ["Ge", 0.8984, 0.6107, 0.3761], ["Si", 0.9995, 0.2483, 0.3311], ["Ge", 0.2503, 0.0044, 0.3327], ["Si", 0.0061, 0.7545, 0.3323], ["Ge", 0.237, 0.4895, 0.3263], ["Si", 0.5034, 0.2459, 0.3306], ["Ge", 0.7506, 0.0033, 0.3305], ["Si", 0.5071, 0.7529, 0.3277], ["Ge", 0.7521, 0.5011, 0.3318], ["Si", 0.1223, 0.125, 0.2888], ["Ge", 0.3778, 0.375, 0.2888], ["Si", 0.1223, 0.625, 0.2888], ["Ge", 0.3778, 0.875, 0.2888], ["Si", 0.6223, 0.125, 0.2888], ["Ge", 0.8778, 0.375, 0.2888], ["Si", 0.6223, 0.625, 0.2888], ["Ge", 0.8778, 0.875, 0.2888], ["Si", 0.0027, 0.0, 0.2476], ["Ge", 0.2472, 0.25, 0.2476], ["Si", 0.0027, 0.5, 0.2476], ["Ge", 0.2472, 0.75, 0.2476], ["Si", 0.5027, 0.0, 0.2476], ["Ge", 0.7472, 0.25, 0.2476], ["Si", 0.5027, 0.5, 0.2476], ["Ge", 0.7472, 0.75, 0.2476], ["Si", 0.1223, 0.375, 0.2063], ["Ge", 0.3778, 0.125, 0.2063], ["Si", 0.1223, 0.875, 0.2063], ["Ge", 0.3778, 0.625, 0.2063], ["Si", 0.6223, 0.375, 0.2063], ["Ge", 0.8778, 0.125, 0.2063], ["Si", 0.6223, 0.875, 0.2063], ["Ge", 0.8778, 0.625, 0.2063], ["Si", 0.0027, 0.25, 0.165], ["Ge", 0.2472, 0.0, 0.165], ["Si", 0.0027, 0.75, 0.165], ["Ge", 0.2472, 0.5, 0.165], ["Si", 0.5027, 0.25, 0.165], ["Ge", 0.7472, 0.0, 0.165], ["Si", 0.5027, 0.75, 0.165], ["Ge", 0.7472, 0.5, 0.165], ["Si", 0.1223, 0.125, 0.1238], ["Ge", 0.3778, 0.375, 0.1238], ["Si", 0.1223, 0.625, 0.1238], ["Ge", 0.3778, 0.875, 0.1238], ["Si", 0.6223, 0.125, 0.1238], ["Ge", 0.8778, 0.375, 0.1238], ["Si", 0.6223, 0.625, 0.1238], ["Ge", 0.8778, 0.875, 0.1238], ["Si", 0.0044, 0.0008, 0.0831], ["Ge", 0.2484, 0.2505, 0.0803], ["Si", 0.001, 0.5029, 0.0831], ["Ge", 0.245, 0.7489, 0.0832], ["Si", 0.4967, 0.0054, 0.082], ["Ge", 0.7402, 0.257, 0.0841], ["Si", 0.4979, 0.4985, 0.0797], ["Ge", 0.7512, 0.7489, 0.0834], ["Si", 0.1191, 0.3804, 0.0415], ["Ge", 0.3759, 0.1259, 0.0353], ["Si", 0.1146, 0.8661, 0.0419], ["Ge", 0.376, 0.6346, 0.0392], ["Si", 0.6121, 0.3649, 0.0375], ["Ge", 0.8873, 0.143, 0.0479], ["Si", 0.6242, 0.8788, 0.0454], ["Ge", 0.8775, 0.6243, 0.0405], ["Si", 0.9721, 0.2838, 0.0026], ["Ge", 0.2567, 0.9709, 0.001], ["Si", 0.006, 0.7368, 0.9978], ["Ge", 0.2165, 0.5344, 0.0022], ["Si", 0.5266, 0.2135, 0.9921], ["Ge", 0.7429, 0.0285, 0.0132], ["Si", 0.5441, 0.7257, 0.0062], ["Ge", 0.7464, 0.4926, 0.0024], ["O", 0.3774, 0.7418, 0.9081], ["Si", 0.6599, 0.1054, 0.6891], ["O", 0.5773, 0.9934, 0.6769], ["Si", 0.749, 0.1807, 0.5681], ["O", 0.6134, 0.8468, 0.5999], ["O", 0.7641, 0.0948, 0.7238], ["O", 0.935, 0.6435, 0.8298], ["O", 0.3422, 0.3047, 0.6947], ["O", 0.5601, 0.7531, 0.4823], ["O", 0.2269, 0.3529, 0.8918], ["Si", 0.5573, 0.5704, 0.7285], ["O", 0.7723, 0.5253, 0.7922], ["Si", 0.4485, 0.8377, 0.9356], ["O", 0.0764, 0.4437, 0.4624], ["O", 0.1118, 0.6458, 0.9828], ["O", 0.2142, 0.5645, 0.8073], ["O", 0.4721, 0.9701, 0.4631], ["O", 0.3482, 0.3637, 0.7967], ["Si", 0.1655, 0.2256, 0.8769], ["O", 0.7213, 0.5106, 0.9494], ["O", 0.7023, 0.5823, 0.7199], ["O", 0.1128, 0.3512, 0.6987], ["Si", 0.5332, 0.7985, 0.767], ["O", 0.9828, 0.6437, 0.4598], ["O", 0.9397, 0.1802, 0.6778], ["P", 0.2492, 0.2296, 0.5988], ["Si", 0.36, 0.2393, 0.8239], ["Si", 0.734, 0.8495, 0.8204], ["O", 0.2706, 0.7647, 0.8391], ["O", 0.2301, 0.6968, 0.684], ["O", 0.1917, 0.1525, 0.7177], ["O", 0.0355, 0.4494, 0.9211], ["O", 0.2115, 0.2436, 0.4583], ["O", 0.0049, 0.9125, 0.5649], ["O", 0.4425, 0.4073, 0.5652], ["O", 0.7967, 0.1972, 0.5237], ["Si", 0.2226, 0.8367, 0.6699], ["O", 0.0795, 0.9327, 0.4172], ["O", 0.8547, 0.0036, 0.9767], ["Si", 0.1258, 0.9833, 0.9186], ["O", 0.8421, 0.884, 0.4322], ["O", 0.7146, 0.7157, 0.8393], ["O", 0.222, 0.9978, 0.7745], ["O", 0.9147, 0.7706, 0.6078], ["O", 0.0139, 0.8568, 0.4845], ["O", 0.2272, 0.3856, 0.5212], ["O", 0.5681, 0.2134, 0.6992], ["Si", 0.7331, 0.4313, 0.9102], ["O", 0.532, 0.4256, 0.7233], ["O", 0.1387, 0.8513, 0.6307], ["O", 0.2982, 0.7247, 0.7577], ["O", 0.4801, 0.239, 0.9459], ["Si", 0.0083, 0.8863, 0.6132], ["O", 0.6082, 0.368, 0.8967], ["O", 0.935, 0.7925, 0.9586], ["O", 0.3635, 0.9032, 0.9675], ["O", 0.8774, 0.8666, 0.8107], ["O", 0.6341, 0.1162, 0.986], ["Si", 0.1352, 0.333, 0.4864], ["O", 0.1577, 0.9173, 0.7035], ["O", 0.8876, 0.6998, 0.7551], ["O", 0.8295, 0.323, 0.9138], ["O", 0.4394, 0.8891, 0.7903], ["Si", 0.4865, 0.8705, 0.4982], ["O", 0.6367, 0.1159, 0.4315], ["O", 0.3838, 0.389, 0.4246], ["O", 0.6742, 0.9544, 0.846], ["O", 0.1937, 0.096, 0.8972], ["O", 0.4414, 0.2428, 0.8637], ["Si", 0.1401, 0.0208, 0.7357], ["Si", 0.4608, 0.9306, 0.6952], ["P", 0.2126, 0.2581, 0.6896], ["O", 0.9271, 0.4839, 0.7304], ["O", 0.5175, 0.9302, 0.9062], ["P", 0.6609, 0.9115, 0.5658], ["O", 0.631, 0.6158, 0.0133], ["O", 0.4459, 0.617, 0.6999], ["O", 0.0224, 0.2475, 0.8797], ["Si", 0.8758, 0.1258, 0.6383], ["O", 0.4013, 0.0229, 0.727], ["O", 0.3938, 0.2105, 0.6036], ["Si", 0.9039, 0.8037, 0.5602], ["Si", 0.3702, 0.009, 0.7742], ["O", 0.9535, 0.6972, 0.5311], ["O", 0.5325, 0.6489, 0.7696], ["O", 0.0914, 0.7699, 0.7883], ["O", 0.1622, 0.7024, 0.5044], ["O", 0.5708, 0.9371, 0.5313], ["O", 0.1989, 0.2126, 0.6465], ["O", 0.5151, 0.3687, 0.6428], ["O", 0.629, 0.2607, 0.5806], ["O", 0.2392, 0.3756, 0.5975], ["O", 0.2204, 0.2084, 0.8327], ["Si", 0.4919, 0.3318, 0.6893], ["Si", 0.2199, 0.7081, 0.799], ["O", 0.2858, 0.5915, 0.5591], ["O", 0.3582, 0.8894, 0.6635], ["Si", 0.6461, 0.9838, 0.8927], ["Si", 0.8813, 0.9186, 0.9398], ["Si", 0.7964, 0.5943, 0.8352], ["O", 0.9317, 0.2599, 0.7479], ["O", 0.7115, 0.0397, 0.5746], ["Si", 0.9719, 0.3165, 0.9194], ["O", 0.7344, 0.1255, 0.649], ["O", 0.6653, 0.8459, 0.7779], ["Si", 0.5386, 0.2419, 0.9009], ["Si", 0.0174, 0.3732, 0.7387], ["O", 0.5468, 0.7603, 0.9594], ["O", 0.7757, 0.5111, 0.8722], ["O", 0.9442, 0.9974, 0.6352], ["O", 0.3811, 0.7549, 0.4356], ["Si", 0.5019, 0.3139, 0.5973], ["Si", 0.3003, 0.6802, 0.5201], ["O", 0.1782, 0.6143, 0.4224], ["O", 0.4115, 0.1305, 0.7961], ["O", 0.0187, 0.2633, 0.5053], ["O", 0.8678, 0.2009, 0.597], ["O", 0.1131, 0.3822, 0.7742], ["Si", 0.2419, 0.4502, 0.7799], ["O", 0.3663, 0.8131, 0.5214], ["O", 0.2591, 0.4764, 0.955], ["O", 0.546, 0.5627, 0.4363], ["O", 0.1437, 0.0056, 0.9654], ["O", 0.1731, 0.8531, 0.9026], ["O", 0.9374, 0.0674, 0.4721], ["O", 0.2723, 0.5049, 0.7355], ["O", 0.8703, 0.3799, 0.9932], ["Si", 0.2488, 0.7386, 0.8867], ["Si", 0.1792, 0.4752, 0.9151], ["O", 0.6307, 0.1288, 0.8953], ["Si", 0.3121, 0.6362, 0.7189], ["Si", 0.8965, 0.2012, 0.4875], ["Si", 0.4681, 0.6623, 0.4591], ["O", 0.3804, 0.5959, 0.4914], ["O", 0.9813, 0.978, 0.9105], ["Si", 0.904, 0.139, 0.7233], ["Si", 0.2998, 0.4448, 0.5579], ["P", 0.0296, 0.7222, 0.4924], ["O", 0.5141, 0.8206, 0.7201], ["O", 0.1921, 0.6046, 0.8919], ["O", 0.7546, 0.9138, 0.9154], ["O", 0.0161, 0.239, 0.9581], ["O", 0.7719, 0.845, 0.5448], ["O", 0.8305, 0.2741, 0.4523], ["Si", 0.9512, 0.748, 0.7962], ["O", 0.9966, 0.0382, 0.7407], ["Si", 0.8206, 0.5714, 0.749]]}, "definitions": "The barrier for holes is the channel's valence edge less the insulator's, and that for electrons is the insulator's conduction edge less the channel's. By our own rule, the glass's valence edge passes over one filled level for every 20 anions, which in oxides usually puts it 0.2 to 0.7 eV under the highest, and with nitrogen can put it further. Its conduction edge passes over up to as many empty levels that are spread over fewer than ten atoms.", "run_times": ["r²SCAN and HSE06 on the channel's crystal in our DFT code (8 atoms): 40 s on 16 vCPUs (AMD EPYC).", "melt, quench and vibrations of the glass with PET-MAD, 6 runs (116 atoms): 1,612 to 3,331 s each on 4 vCPUs (AMD EPYC, Intel Xeon).", "r²SCAN relaxation of the glass in our DFT code, 6 runs (116 atoms): 200 to 483 s each on 16 vCPUs (AMD EPYC).", "levels of the glass in our DFT code, once with HSE06 and twice with dielectric-dependent PBE0, 6 runs (116 atoms): 255 to 432 s each on 16 vCPUs (AMD EPYC, Intel Xeon).", "melt and quench of the insulator on the channel with PET-MAD, 10 runs (235 atoms): 548 to 1,194 s each on 16 vCPUs (AMD EPYC, Intel Xeon).", "r²SCAN relaxation of the stack in our DFT code, 10 runs (235 atoms): 159 to 817 s each on 16 vCPUs (AMD EPYC, Intel Xeon)."]}